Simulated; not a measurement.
{"material": "Pnma Co₂Si(001) on P6₃/mmc WSe₂(0001)", "family": "metals on semiconductors and insulators", "design": {"substrate": "WSe2", "film": "Co2Si", "fit": 1}, "method": "One abrupt interface between two stoichiometric slabs in vacuum, at 0 K, with the film strained to the substrate. Indices are on the axes of each space group's standard setting. Each crystal was relaxed beforehand in r²SCAN+rVV10 in VASP. The learned potential PET-MAD ranked its faces and endings, and with D3 chose the arrangement, and but for magnetic metals and some other magnets set the film's thinning and inner displacements and each slab's far face, which DFT holds as they are. r²SCAN+rVV10 in our DFT code (PAW, 480 eV, dipole correction) relaxed up to 6 Å on each side of the interface, and the same atoms of each slab alone, for up to three pairs of endings. The values are those of the pair with the highest work of separation less the cost of its two cuts, which is the potential's less what the bare slabs gain in DFT. Band edges are those of the unstrained bulk crystals in HSE06, plus any spin–orbit shift from r²SCAN in VASP, lined up by the atoms' potentials in each slab's middle, and followed to the interface along any field there.", "check_against_measurements": {"summary": "The barriers were compared with published measurements on 249 pairs, whatever face was measured and with a pair's two barriers related by its measured gap, and were 0.45 eV off for electrons and 0.53 for holes (root mean square), with the largest misses on wide gaps. Their differences between two substrates under one metal beat predicting none, though for electrons only narrowly without the gaps of over 5 eV, but those between two metals on one substrate didn't: they were 0.44 eV off against 0.38, though 70% of those measured at 0.2 eV or more had the right sign. The works were compared with those of 62 pairs, mostly from liquid drops on ceramics or glass and then raised by 28% (the median by which the solid metals' calculated surface energies exceed their liquids' measured surface tensions), and were 0.76 J/m² too high on average, most of all on nitrides, SiC and diamond, and their differences were worse than predicting none (1.04 against 0.54 J/m²). The dipole is unchecked. Where two metals' barriers were calculated to differ by 0.65 eV or more, the measured difference was typically a third of that, so a ranking of metals is the calculation's, and may not hold in real contacts. The 25 electron barriers that were calculated at 0.6 eV or less, with 1.5 eV or more for holes, were 0.5 eV too low on average. About a fifth of the library was added after this comparison: most of its magnets, ordered alloys and semimetals, every crystal of over 24 atoms, and those with Pr, Nd or a noble gas. Eleven electron barriers with those metals, seven of them Cr's, were then 0.77 eV off, or 0.43 without Cr on BN, which was 2.2 eV too low. Three more were stopped unfinished.", "properties": {"electron barrier": {"bar": "missed, with an error in a change of substrate of 0.63 eV, against a bar of 0.40 and 1.31 for predicting no change", "least_change_taken_as_resolved": "0.65 eV"}, "hole barrier": {"bar": "missed, with an error in a change of substrate of 0.80 eV, against a bar of 0.40 and 1.71 for predicting no change", "least_change_taken_as_resolved": "0.8 eV"}}, "failed": {"a barrier's change between two metals on one substrate": "an error of 0.44 eV, against a bar of 0.40 and 0.38 for predicting no change", "work of separation": "an error in a change of 1.04 J/m², against a bar of 0.45 and 0.54 for predicting no change"}}, "known_limit": "Against measurements of liquid metals on crystals with a gap, this method's works of separation did worse than predicting no change. They are those of ideal, clean faces, and can be many times the measured ones, above all on diamond, SiC and nitrides.", "warnings": ["Co₂Si is taken to have no magnetic order, and so has no spin here, whether or not r²SCAN would give it a moment.", "Nothing tests how far the two crystals would react in time, or whether this interface could be grown. Other faces, endings or oxygen contents can give very different values."], "caution": "Some of these results are doubtful; see the notes after them.", "substrate": {"formula": "WSe2", "space_group": "P6_3/mmc", "lattice_lengths_A": [3.299, 3.299, 13.083], "face": "(0001)", "cells_in_the_ending": 1, "outer_planes_before_relaxing": "Se, W at 1.7 Å", "on_the_relaxed_bare_face": "each element's outermost atom lies at a depth of 0.0 Å for Se and 1.7 Å for W", "hse06_gap_eV": 1.42, "r2scan_rvv10_gap_without_spin_orbit_coupling_eV": 1.12, "spin_orbit_coupling_included": true, "bare_ionisation_energy_eV": 5.12, "bare_electron_affinity_eV": 3.7}, "film": {"formula": "Co2Si", "space_group": "Pnma", "lattice_lengths_A": [4.798, 3.659, 6.982], "face": "(001)", "cells_in_the_ending": 1, "outer_planes_before_relaxing": "CoSi, Co at 1.1 Å, Co at 1.5 Å, CoSi at 2.4 Å", "on_the_relaxed_bare_face": "each element's outermost atom lies at a depth of 0.0 Å for Co and 0.2 Å for Si", "note": "The lattice lengths are the unstrained crystal's, and the bare levels the strained film's.", "bare_work_function_eV": 4.81}, "fit": "5 cells of Co₂Si(001) on 9 of WSe₂(0001), with [120] along [5-4-10], in 84.8 Å² and 228 atoms; the film is strained by +0.5% and −3.8% in the plane and +1.2% along its normal", "values": {"electron_barrier_eV": 0.75, "hole_barrier_eV": 0.66, "work_of_separation_J_per_m2": 0.72, "shortest_distance_across_A": 2.34, "interface_dipole_eV": 0.35}, "standard_errors": {}, "definitions": {"electron_barrier_eV": "The substrate's conduction edge less the Fermi level.", "hole_barrier_eV": "The Fermi level less the substrate's valence edge.", "work_of_separation_J_per_m2": "The energy to part the interface into two relaxed slabs, with the film still strained.", "shortest_distance_across_A": "The shortest distance between an atom of the substrate and one of the film.", "interface_dipole_eV": "How far joining raises the film's levels against the substrate's, from where a common vacuum level puts them."}, "search": ["the learned potential PET-MAD, with D3's dispersion, relaxed 32 placings, and has a work of separation of 1.06 J/m² for this one", "WSe₂ ends, before relaxing and in one cell of its face, in Se, W at 1.7 Å", "Co₂Si ends, before relaxing and in one cell of its face, in CoSi, Co at 1.1 Å, Co at 1.5 Å, CoSi at 2.4 Å"], "other_endings": [], "bonding": "shortest distance across 2.34 Å (Co–Se, the film's atom first); contacts within 1.17 times their covalent radii and 0.7 Å of both atoms' shortest: Co–Se 5.9 per nm² at 2.34–2.60 Å", "structure": {"cell_A": [[-1.65, 8.572, 0.0], [-9.898, 0.0, 0.0], [0.0, 0.0, 51.84]], "symbols": "Se W Se Se W Se Se W Se Se W Se Se W Se Se W Se Se W Se Se W Se Se W Se Se W Se Se W Se Se W Se Se W Se Se W Se Se W Se Se W Se Se W Se Se W Se Se W Se Se W Se Se W Se Se W Se Se W Se Se W Se Se W Se Se W Se Se W Se Se W Se Se W Se Se W Se Se W Se Se W Se Se W Se Se W Se Se W Se Se W Se Co Si Co Co Si Co Co Si Co Co Si Co Co Si Co Co Si Co Co Si Co Co Si Co Co Si Co Co Si Co Co Si Co Co Si Co Co Si Co Co Si Co Co Si Co Co Si Co Co Si Co Co Si Co Co Si Co Co Si Co Co Si Co Co Si Co Co Si Co Co Si Co Co Si Co Co Si Co Co Si Co Co Si Co Co Si Co Co Si Co Co Si Co Co Si Co Co Si Co Co Si Co Co Si Co Co Si Co Co Si Co Co Si Co Co Si Co Co Si Co", "substrate_atoms": 108, "positions_from_the_learned_potential_A": [[-4.94, 0.95, 6.79], [-6.59, 1.9, 8.46], [-4.95, 0.95, 10.12], [-6.6, 1.9, 13.43], [-4.95, 0.95, 15.1], [-6.6, 1.9, 16.77], [-4.95, 0.95, 19.98], [-6.6, 1.9, 21.64], [-4.95, 0.95, 23.31], [-4.97, 2.83, 26.49], [-3.31, 1.89, 28.13], [-4.94, 2.83, 29.83], [-6.59, 3.8, 6.79], [-8.24, 4.76, 8.46], [-6.59, 3.8, 10.12], [-8.25, 4.76, 13.43], [-6.6, 3.81, 15.1], [-8.25, 4.76, 16.77], [-6.6, 3.81, 19.98], [-8.25, 4.76, 21.64], [-6.6, 3.81, 23.31], [-6.6, 5.68, 26.46], [-4.96, 4.74, 28.15], [-6.6, 5.68, 29.77], [-8.24, 6.66, 6.79], [-9.89, 7.61, 8.46], [-8.24, 6.66, 10.12], [-9.9, 7.62, 13.43], [-8.25, 6.67, 15.1], [-9.9, 7.62, 16.77], [-8.25, 6.67, 19.98], [-9.9, 7.62, 21.64], [-8.25, 6.67, 23.31], [-8.28, 8.54, 26.52], [-6.59, 7.59, 28.12], [-8.2, 8.51, 29.86], [-1.64, 0.95, 6.79], [-3.3, 1.9, 8.46], [-1.65, 0.95, 10.12], [-3.3, 1.9, 13.43], [-1.65, 0.95, 15.1], [-3.3, 1.9, 16.77], [-1.65, 0.95, 19.98], [-3.3, 1.9, 21.64], [-1.65, 0.95, 23.31], [-1.66, 2.86, 26.48], [-9.91, 1.9, 28.14], [-1.66, 2.83, 29.8], [-3.29, 3.8, 6.79], [-4.95, 4.76, 8.46], [-3.3, 3.8, 10.12], [-4.95, 4.76, 13.43], [-3.3, 3.81, 15.1], [-4.95, 4.76, 16.77], [-3.3, 3.81, 19.98], [-4.95, 4.76, 21.64], [-3.3, 3.81, 23.31], [-3.3, 5.7, 26.5], [-1.66, 4.75, 28.18], [-3.34, 5.73, 29.84], [-4.94, 6.66, 6.79], [-6.59, 7.61, 8.46], [-4.95, 6.66, 10.12], [-6.6, 7.62, 13.43], [-4.95, 6.67, 15.1], [-6.6, 7.62, 16.77], [-4.95, 6.67, 19.98], [-6.6, 7.62, 21.64], [-4.95, 6.67, 23.31], [-4.95, 8.56, 26.46], [-3.32, 7.62, 28.14], [-4.97, 8.56, 29.77], [-8.24, 0.95, 6.79], [-9.89, 1.9, 8.46], [-8.24, 0.95, 10.12], [-9.9, 1.9, 13.43], [-8.25, 0.95, 15.1], [-9.9, 1.9, 16.77], [-8.25, 0.95, 19.98], [-9.9, 1.9, 21.64], [-8.25, 0.95, 23.31], [-8.24, 2.82, 26.48], [-6.6, 1.87, 28.17], [-8.27, 2.84, 29.8], [-9.89, 3.8, 6.79], [-1.65, 4.76, 8.46], [-9.89, 3.8, 10.12], [-1.65, 4.76, 13.43], [-9.9, 3.81, 15.1], [-1.65, 4.76, 16.77], [-9.9, 3.81, 19.98], [-1.65, 4.76, 21.64], [-9.9, 3.81, 23.31], [-9.91, 5.71, 26.52], [-8.24, 4.73, 28.14], [-9.87, 5.64, 29.85], [-1.64, 6.66, 6.79], [-3.3, 7.61, 8.46], [-1.65, 6.66, 10.12], [-3.3, 7.62, 13.43], [-1.65, 6.67, 15.1], [-3.3, 7.62, 16.77], [-1.65, 6.67, 19.98], [-3.3, 7.62, 21.64], [-1.65, 6.67, 23.31], [-11.54, 8.55, 26.51], [-9.91, 7.6, 28.21], [-0.07, 0.03, 29.85], [-6.03, 5.19, 45.05], [-3.93, 4.34, 44.9], [-6.46, 7.34, 44.12], [-4.29, 6.47, 43.76], [-5.93, 5.14, 42.85], [-3.74, 4.27, 42.57], [-5.9, 7.1, 41.73], [-3.68, 6.22, 41.43], [-5.31, 4.89, 40.61], [-3.17, 4.03, 40.19], [-5.8, 7.07, 39.41], [-3.74, 6.24, 39.11], [-5.89, 5.13, 38.21], [-3.82, 4.3, 37.91], [-6.45, 7.33, 37.13], [-4.31, 6.47, 36.7], [-5.94, 5.15, 35.88], [-3.73, 4.27, 35.59], [-5.88, 7.1, 34.73], [-3.68, 6.22, 34.43], [-5.33, 4.91, 33.54], [-3.19, 4.0, 33.2], [-5.69, 7.04, 32.44], [-3.58, 6.13, 32.13], [-1.74, 3.48, 45.05], [-9.54, 2.63, 44.9], [-2.17, 5.62, 44.12], [-9.9, 4.75, 43.76], [-1.64, 3.43, 42.85], [-9.35, 2.56, 42.57], [-1.61, 5.39, 41.73], [-9.29, 4.51, 41.43], [-1.02, 3.18, 40.61], [-8.78, 2.32, 40.19], [-1.51, 5.36, 39.41], [-9.35, 4.53, 39.11], [-1.6, 3.41, 38.21], [-9.43, 2.58, 37.91], [-2.16, 5.62, 37.14], [-9.92, 4.76, 36.7], [-1.66, 3.42, 35.89], [-9.34, 2.55, 35.59], [-1.59, 5.37, 34.77], [-9.29, 4.51, 34.41], [-1.04, 3.16, 33.55], [-8.78, 2.36, 33.19], [-1.44, 5.3, 32.53], [-9.27, 4.52, 32.14], [-7.35, 1.76, 45.05], [-5.25, 0.92, 44.9], [-7.78, 3.91, 44.12], [-5.61, 3.04, 43.76], [-7.25, 1.71, 42.85], [-5.06, 0.84, 42.57], [-7.21, 3.67, 41.73], [-5.0, 2.79, 41.43], [-6.63, 1.46, 40.61], [-4.49, 0.61, 40.19], [-7.12, 3.64, 39.41], [-5.06, 2.81, 39.11], [-7.21, 1.7, 38.21], [-5.14, 0.87, 37.91], [-7.77, 3.91, 37.13], [-5.63, 3.05, 36.7], [-7.26, 1.73, 35.89], [-5.05, 0.84, 35.59], [-7.21, 3.68, 34.75], [-5.0, 2.8, 34.44], [-6.64, 1.49, 33.56], [-4.51, 0.6, 33.18], [-7.01, 3.63, 32.49], [-4.93, 2.76, 32.14], [-3.06, 0.05, 45.05], [-2.61, 7.77, 44.9], [-3.49, 2.19, 44.12], [-1.32, 1.32, 43.76], [-4.61, 8.57, 42.85], [-2.42, 7.7, 42.57], [-2.93, 1.96, 41.73], [-0.71, 1.08, 41.43], [-3.99, 8.32, 40.61], [-1.85, 7.46, 40.19], [-2.83, 1.93, 39.41], [-0.77, 1.1, 39.11], [-4.57, 8.55, 38.21], [-2.5, 7.73, 37.91], [-3.48, 2.19, 37.13], [-1.34, 1.32, 36.7], [-4.63, 8.57, 35.88], [-2.41, 7.69, 35.59], [-2.91, 1.94, 34.75], [-0.71, 1.07, 34.42], [-4.01, 8.31, 33.53], [-1.85, 7.45, 33.21], [-2.74, 1.87, 32.47], [-0.61, 1.01, 32.13], [-10.32, 6.9, 45.05], [-8.22, 6.06, 44.9], [-9.1, 0.48, 44.12], [-8.58, 8.18, 43.76], [-10.22, 6.86, 42.85], [-8.03, 5.99, 42.57], [-8.53, 0.24, 41.73], [-7.97, 7.94, 41.43], [-9.6, 6.61, 40.61], [-7.46, 5.75, 40.19], [-8.44, 0.21, 39.41], [-8.03, 7.96, 39.11], [-10.18, 6.84, 38.21], [-8.11, 6.01, 37.91], [-9.09, 0.48, 37.14], [-8.59, 8.19, 36.7], [-10.23, 6.86, 35.89], [-8.02, 5.98, 35.59], [-8.53, 0.25, 34.77], [-7.97, 7.95, 34.43], [-9.61, 6.62, 33.57], [-7.47, 5.78, 33.17], [-8.34, 0.2, 32.54], [-7.95, 7.95, 32.14]], "relaxed_positions_A": [[-4.94, 0.95, 6.79], [-6.59, 1.9, 8.46], [-4.95, 0.95, 10.12], [-6.6, 1.9, 13.43], [-4.95, 0.95, 15.1], [-6.6, 1.9, 16.77], [-4.95, 0.95, 19.98], [-6.6, 1.9, 21.64], [-4.95, 0.95, 23.31], [-4.96, 2.83, 26.5], [-3.3, 1.9, 28.15], [-4.94, 2.85, 29.85], [-6.59, 3.8, 6.79], [-8.24, 4.76, 8.46], [-6.59, 3.8, 10.12], [-8.25, 4.76, 13.43], [-6.6, 3.81, 15.1], [-8.25, 4.76, 16.77], [-6.6, 3.81, 19.98], [-8.25, 4.76, 21.64], [-6.6, 3.81, 23.31], [-6.6, 5.69, 26.46], [-4.95, 4.74, 28.14], [-6.58, 5.69, 29.78], [-8.24, 6.66, 6.79], [-9.89, 7.61, 8.46], [-8.24, 6.66, 10.12], [-9.9, 7.62, 13.43], [-8.25, 6.67, 15.1], [-9.9, 7.62, 16.77], [-8.25, 6.67, 19.98], [-9.9, 7.62, 21.64], [-8.25, 6.67, 23.31], [-8.28, 8.54, 26.53], [-6.59, 7.6, 28.13], [-8.19, 8.53, 29.88], [-1.64, 0.95, 6.79], [-3.3, 1.9, 8.46], [-1.65, 0.95, 10.12], [-3.3, 1.9, 13.43], [-1.65, 0.95, 15.1], [-3.3, 1.9, 16.77], [-1.65, 0.95, 19.98], [-3.3, 1.9, 21.64], [-1.65, 0.95, 23.31], [-1.65, 2.87, 26.5], [-9.9, 1.9, 28.15], [-1.65, 2.84, 29.83], [-3.29, 3.8, 6.79], [-4.95, 4.76, 8.46], [-3.3, 3.8, 10.12], [-4.95, 4.76, 13.43], [-3.3, 3.81, 15.1], [-4.95, 4.76, 16.77], [-3.3, 3.81, 19.98], [-4.95, 4.76, 21.64], [-3.3, 3.81, 23.31], [-3.29, 5.7, 26.51], [-1.65, 4.76, 28.2], [-3.35, 5.72, 29.86], [-4.94, 6.66, 6.79], [-6.59, 7.61, 8.46], [-4.95, 6.66, 10.12], [-6.6, 7.62, 13.43], [-4.95, 6.67, 15.1], [-6.6, 7.62, 16.77], [-4.95, 6.67, 19.98], [-6.6, 7.62, 21.64], [-4.95, 6.67, 23.31], [-4.95, 8.57, 26.47], [-3.32, 7.62, 28.15], [-4.96, 8.56, 29.79], [-8.24, 0.95, 6.79], [-9.89, 1.9, 8.46], [-8.24, 0.95, 10.12], [-9.9, 1.9, 13.43], [-8.25, 0.95, 15.1], [-9.9, 1.9, 16.77], [-8.25, 0.95, 19.98], [-9.9, 1.9, 21.64], [-8.25, 0.95, 23.31], [-8.24, 2.83, 26.49], [-6.6, 1.88, 28.18], [-8.25, 2.85, 29.81], [-9.89, 3.8, 6.79], [-1.65, 4.76, 8.46], [-9.89, 3.8, 10.12], [-1.65, 4.76, 13.43], [-9.9, 3.81, 15.1], [-1.65, 4.76, 16.77], [-9.9, 3.81, 19.98], [-1.65, 4.76, 21.64], [-9.9, 3.81, 23.31], [-9.91, 5.73, 26.54], [-8.23, 4.74, 28.14], [-9.84, 5.65, 29.89], [-1.64, 6.66, 6.79], [-3.3, 7.61, 8.46], [-1.65, 6.66, 10.12], [-3.3, 7.62, 13.43], [-1.65, 6.67, 15.1], [-3.3, 7.62, 16.77], [-1.65, 6.67, 19.98], [-3.3, 7.62, 21.64], [-1.65, 6.67, 23.31], [-11.53, 8.55, 26.53], [-9.91, 7.61, 28.24], [-0.08, 0.03, 29.87], [-6.02, 5.18, 45.16], [-3.93, 4.34, 45.01], [-6.45, 7.33, 44.23], [-4.28, 6.46, 43.87], [-5.92, 5.13, 42.96], [-3.73, 4.27, 42.68], [-5.89, 7.1, 41.84], [-3.67, 6.21, 41.54], [-5.3, 4.88, 40.72], [-3.16, 4.03, 40.3], [-5.79, 7.06, 39.52], [-3.73, 6.24, 39.22], [-5.88, 5.12, 38.32], [-3.81, 4.29, 38.02], [-6.43, 7.32, 37.22], [-4.28, 6.46, 36.79], [-5.95, 5.15, 35.98], [-3.73, 4.26, 35.68], [-5.88, 7.09, 34.83], [-3.67, 6.2, 34.47], [-5.35, 4.91, 33.61], [-3.19, 4.0, 33.3], [-5.73, 7.03, 32.51], [-3.6, 6.22, 32.18], [-1.73, 3.47, 45.16], [-9.54, 2.62, 45.01], [-2.16, 5.62, 44.23], [-9.89, 4.74, 43.87], [-1.63, 3.42, 42.96], [-9.34, 2.55, 42.68], [-1.6, 5.38, 41.84], [-9.28, 4.5, 41.54], [-1.01, 3.17, 40.72], [-8.77, 2.31, 40.3], [-1.5, 5.35, 39.52], [-9.34, 4.52, 39.22], [-1.59, 3.4, 38.32], [-9.42, 2.58, 38.02], [-2.14, 5.6, 37.22], [-9.89, 4.74, 36.79], [-1.66, 3.42, 35.98], [-9.35, 2.55, 35.68], [-1.58, 5.37, 34.85], [-9.28, 4.5, 34.45], [-1.07, 3.17, 33.6], [-8.77, 2.37, 33.3], [-1.48, 5.32, 32.58], [-9.33, 4.51, 32.17], [-7.34, 1.75, 45.16], [-5.25, 0.91, 45.01], [-7.77, 3.9, 44.23], [-5.6, 3.03, 43.87], [-7.24, 1.71, 42.96], [-5.05, 0.84, 42.68], [-7.21, 3.67, 41.84], [-4.99, 2.79, 41.54], [-6.62, 1.46, 40.72], [-4.48, 0.6, 40.3], [-7.11, 3.63, 39.52], [-5.05, 2.81, 39.22], [-7.2, 1.69, 38.32], [-5.13, 0.86, 38.02], [-7.75, 3.89, 37.22], [-5.6, 3.03, 36.79], [-7.26, 1.72, 35.98], [-5.05, 0.84, 35.68], [-7.2, 3.67, 34.84], [-4.99, 2.79, 34.48], [-6.67, 1.5, 33.63], [-4.51, 0.59, 33.28], [-7.05, 3.64, 32.55], [-4.98, 2.73, 32.19], [-3.05, 0.04, 45.16], [-2.61, 7.77, 45.01], [-3.48, 2.19, 44.23], [-1.31, 1.32, 43.87], [-4.6, 8.56, 42.96], [-2.41, 7.69, 42.68], [-2.92, 1.95, 41.84], [-0.7, 1.07, 41.54], [-3.98, 8.31, 40.72], [-1.84, 7.46, 40.3], [-2.82, 1.92, 39.52], [-0.76, 1.09, 39.22], [-4.56, 8.55, 38.32], [-2.49, 7.72, 38.02], [-3.46, 2.17, 37.22], [-1.31, 1.31, 36.79], [-4.63, 8.57, 35.98], [-2.42, 7.69, 35.69], [-2.91, 1.94, 34.83], [-0.7, 1.06, 34.45], [-4.03, 8.31, 33.59], [-1.85, 7.46, 33.32], [-2.77, 1.86, 32.54], [-0.63, 1.07, 32.16], [-10.31, 6.9, 45.16], [-8.22, 6.05, 45.01], [-9.09, 0.47, 44.23], [-8.57, 8.17, 43.87], [-10.21, 6.85, 42.96], [-8.02, 5.98, 42.68], [-8.53, 0.24, 41.84], [-7.96, 7.93, 41.54], [-9.59, 6.6, 40.72], [-7.45, 5.74, 40.3], [-8.43, 0.2, 39.52], [-8.02, 7.95, 39.22], [-10.17, 6.83, 38.32], [-8.1, 6.01, 38.02], [-9.07, 0.46, 37.23], [-8.57, 8.18, 36.8], [-10.23, 6.86, 35.99], [-8.03, 5.98, 35.68], [-8.52, 0.24, 34.86], [-7.96, 7.94, 34.48], [-9.64, 6.63, 33.63], [-7.47, 5.77, 33.28], [-8.37, 0.22, 32.59], [-8.0, 7.9, 32.18]], "largest_force_eV_per_A": 0.051}, "notes_on_the_results": {"warnings": ["The joined cell has rearranged, moving an atom of Se in WSe₂ by 1.9 Å, and another search could end elsewhere.", "Alone, the slab of WSe₂ has rearranged, moving an atom of W by 1.9 Å, much as in the joined cell. Its bare levels are that slab's, and the work is measured against it.", "Co₂Si relaxed to a volume 6% under that of the measured structure from which it started."]}, "run_times": ["structure search with the learned potential PET-MAD and D3 (228 atoms): 253 s on 16 vCPUs (AMD EPYC).", "r²SCAN+rVV10 potentials and edges of a bulk crystal in our DFT code (6 atoms): 6 s on 16 vCPUs (AMD EPYC).", "HSE06 band edges of a bulk crystal in our DFT code (6 atoms): 15 s on 16 vCPUs (AMD EPYC).", "r²SCAN+rVV10 relaxation of a slab in our DFT code, 3 runs (108 to 228 atoms): 78 to 1,119 s each on 16 vCPUs (AMD EPYC, Intel Xeon).", "r²SCAN+rVV10 single point of a slab in our DFT code (228 atoms): 751 s on 60 vCPUs (Intel Xeon).", "r²SCAN+rVV10 single point of a slab in our DFT code, 2 runs (108 to 120 atoms): 118 to 300 s each on 16 vCPUs (AMD EPYC)."]}